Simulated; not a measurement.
{"series": "Scattering at RhAl(110), with roughness on the atoms' scale", "what_changes": "the roughness", "about": "These values are gathered from the members' own records, and the series may have further members that aren't given here. A pair of members is compared in the methods that have both. The methods disagree on it if two put it in opposite orders, each by more than any stated margin, and it's otherwise too close to tell if one is within that margin. Signs are counted likewise. A percentage is null where the mean size is within the margin. Agreement between methods doesn't show that they're right.", "quantities": [{"quantity": "drift_lost", "methods_and_checks": ["Plane-wave PAW DFT in the DFT code gave the probabilities with which the face reflects each Bloch state at the Fermi level of a half-infinite crystal into each other one. Boltzmann's equation then gave what that costs a current along the face, with the crystal's own band velocities and one mean free path for all states. Nothing is fitted. Structures were relaxed in r²SCAN (with rVV10 under a sheet), in cells about 1 nm wide, but for steps and ordered layers. A learned potential first relaxed any defects and roughness, and annealed or melted any cover that was laid at random, which may have ordered. All methods share those structures. Faces and their endings were chosen by their geometry, and not by their energies. drift_lost is 0 for a face that keeps every electron's velocity along it, and 1 for a diffuse one, and it passes 1 where electrons are turned back. One minus it is the specularity that gives a thick film the same resistivity under Fuchs' boundary condition on this crystal's own Fermi surface. That isn't the one that the free-electron formula would fit, nor the share that keeps its wavevector. The added resistivity times the thickness is for one such face on a film that is much thicker than the mean free path, and doesn't depend on that path. Both are means over the current's directions in the face, unless one is named. A point defect's cross-section is the rise in drift_lost over the flat bare face's, times the area for each defect. The atoms are frozen. Left out are roughness on scales beyond the cell, any conduction by surface states or by a covering layer itself, collisions while an electron lingers at the face, and a thin film's own quantised bands. This method missed its lab check. The main method differed from 14 measured rises in resistivity of thin single-crystal films, of 6 elemental metals, by a factor of 1.8 on average (all too low), with a guessed roughness or cover and the other face diffuse. In the one magnet it was over fourfold too low. It differed from 12 measured effects of covering or roughening a face by a factor of 2.0 on average, and on differences between one metal's covers did hardly better than predicting none. Nearly all of those measurements are from one laboratory. No compound has a firm check. Earlier calculations of scattering at faces missed too. For adsorbates in eight small cells, a cutoff of 570 eV, a thicker slab and a denser self-consistent mesh each moved drift_lost by at most 1.5%, four times the summed k-points by at most 3% (but one bare face's by 7%), and a deeper and finer relaxation by at most 6%. Cells 1.5 times as wide moved it by at most 3% for four rough faces and by +13% for an oxidised one, and raised four lone adsorbates' cross-sections by 0 to 23%. A smearing of 0.2 eV can itself change a face's reflections. Quantum wave packets, in tight-binding models fitted to DFT, were run on wide unrelaxed films 4 to 10 nm thick, with a lifetime of 15 fs. Their rise over the bulk's resistivity was the following multiple of this model's for the same finite film: 1.07 to 1.4 for rough Cu(111) and Cu(100), 1.4 to 1.6 for rough Rh(111), 1.6 to 2.4 for rough Mo(100), 0.8 to 0.9 for flat Cu(111), 1.2 to 1.3 for flat Rh(111), and 1.6 to 1.9 for flat Mo(100). On flat Cu(100) they gave a rise of 2 to 4%, where this model gives under 0.5%."], "members": [{"member": "flat and bare", "r²SCAN": 0.102, "PBEsol": 0.102, "LAK": 0.1}, {"member": "a quarter of a further layer, on random sites", "note": "A whole layer of the conductor is 2.11 Å thick. Its own record has a doubt."}, {"member": "half of a further layer, on random sites", "note": "A whole layer of the conductor is 2.11 Å thick. Its two samples' drift_lost differs by 0.07. Its own record has a doubt."}, {"member": "three quarters of a further layer, on random sites", "note": "A whole layer of the conductor is 2.11 Å thick. Its own record has a doubt."}, {"member": "about half of a further layer, on the sites nearest to one point", "note": "It has one in each 100 Å². A whole layer of the conductor is 2.11 Å thick. Its own record has a doubt."}, {"member": "about one further layer's atoms, heaped two layers high about one point", "note": "It has one in each 100 Å². A whole layer of the conductor is 2.11 Å thick. Its own record has a doubt."}, {"member": "half of a further layer, as a strip between two straight steps", "note": "A whole layer of the conductor is 2.11 Å thick. Its steps are about 12.6 Å apart.", "r²SCAN": 0.349, "PBEsol": 0.349, "LAK": 0.33}]}]}